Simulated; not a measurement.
{"formula": "As2S3", "space_group": "Pnma", "property": "band gap", "method": {"name": "HSE06, without phonons or spin–orbit coupling, but for the values that name the coupling", "program": "dft", "known_error": "In our tests on 150 semiconductors to which it gave 1 to 4 eV, HSE06 missed the measured gap by 0.3 eV on average, and was up to about 1 eV too narrow in ionic ones."}, "notes": ["HSE06's band edges were sought on its k-mesh, at points where the ground state's bands lie at or near their edges, and where its own levels pointed to a narrower gap. So a place that symmetry doesn't fix is usually taken from those bands, and is only rough.", "Coordinates of k are in the reciprocal axes of the conventional cell."], "caution": "The crystal's structure or ground state is in some doubt; see the notes after the results.", "structure": {"cell": {"a": 11.213, "b": 3.536, "c": 11.1}, "sites": [["As", "4c", 0.0513, 0.25, 0.1741], ["As", "4c", 0.369, 0.25, 0.9596], ["S", "4c", 0.054, 0.25, 0.6182], ["S", "4c", 0.2023, 0.25, 0.3127], ["S", "4c", 0.3685, 0.25, 0.5617]], "relaxed_in": "r²SCAN+rVV10", "starting_structure": "a calculated one from the Open Quantum Materials Database"}, "values": {"band_gap_eV": 1.79, "gap_type": "indirect", "valence_top_at": "near k = (0.37, 0.1, 0.01)", "conduction_bottom_at": "near k = (0.33, 0, 0.44)", "least_direct_gap_eV": 1.91, "least_direct_gap_at": "zone-boundary point k = (0, 0, 0.5)", "band_gap_with_spin_orbit_eV": 1.79}, "measured": ["Measured on As2S3 (amorphous, glass): band gap 2.4 eV (approximate value).", "Measured on As2S3 (amorphous): optical gap 2.28 eV (300 K, photon energy where absorption coefficient is 100 cm-1, optical absorption).", "Measured on As2S3 (amorphous): optical gap 2.4 eV (298 K, Tauc gap, approximate, optical absorption).", "Measured on As2S3 (phase not stated): smallest direct gap 2.8 eV (single crystal, absorption)."], "ground_state": {"method": "r²SCAN+rVV10", "program": "dft", "energy_above_hull_meV_per_atom": 46, "band_gap_eV": 1.3, "magnetic_order": "none"}, "notes_on_the_results": {"notes": ["Spin–orbit coupling doesn't change the gap in r²SCAN on this structure, and so is taken not to change HSE06's.", "The remaining notes are on the crystal's structure and ground state.", "The crystal lies 46 meV per atom above another structure of this formula, a measured one (COD 9008211) in space group P2_1/c, whose strongest bonds, judged by their lengths, form layers."]}, "run_times": {"this_property": ["HSE06 single point with band energies (20 atoms, 32 k-points, bands at 3 k-points): 53 s on 32 vCPUs (AMD EPYC).", "r²SCAN single point, 2 runs (20 atoms): 14 s (24 k-points) and 24 s (96 k-points) on 4 vCPUs (AMD EPYC).", "r²SCAN single point with band energies, 2 runs (20 atoms, 24 k-points): 13 s (bands at 48 k-points) and 14 s (bands at 64 k-points) on 16 vCPUs (AMD EPYC).", "r²SCAN single point with band energies, 2 runs (20 atoms, 24 k-points): 17 s (bands at 10 k-points) and 19 s (bands at 15 k-points) on 4 vCPUs (AMD EPYC).", "r²SCAN+SOC single point with band energies (20 atoms, 24 k-points, with a search for the band edges over many further k-points): 41 s on 16 vCPUs (AMD EPYC).", "Together these used 51 vCPU-minutes.", "Of these, the runs added for a study of the band edges with spin–orbit coupling (methods run: r²SCAN, r²SCAN+SOC) used 23 vCPU-minutes.", "A calculation may also rest on runs that weren't added for it."]}}